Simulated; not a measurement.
{"formula": "CrTcF6", "space_group": "C2/m", "property": "refractive index and optical absorption", "method": {"name": "r²SCAN+U by independent particles, moved to HSE06's gap, without excitons, local fields, phonons or spin–orbit coupling", "program": "dft", "known_error": "We have no test on magnets, and in our tests on 54 other crystals with direct gaps over 1.2 eV, it missed the refractive index measured below the gap by 3% on average."}, "notes": ["HSE06 can hold up moments and open a false gap in a compound that is really a metal, as many with one d electron or a mixed valence are.", "The onsets share the error of HSE06's gap. In our tests on 44 magnetic insulators of 3d metals, HSE06 missed the measured gap, mostly an edge of absorption, by 0.7 eV on average, and was usually too wide.", "Coordinates of k are in the reciprocal axes of the conventional cell.", "The remaining notes are on the crystal's structure and ground state.", "r²SCAN+U can choose the wrong magnetic order, or give one to a crystal that really has none."], "caution": "Some of these results are doubtful; see the notes after them.", "structure": {"cell": {"a": 8.975, "b": 5.589, "c": 5.112, "beta": 124.46}, "sites": [["Cr", "2a", 0, 0, 0], ["Tc", "2d", 0, 0.5, 0.5], ["F", "4i", 0.2438, 0, 0.1059], ["F", "8j", 0.067, 0.2428, 0.3147]], "relaxed_in": "r²SCAN+U (U = 1 eV on Cr)", "starting_structure": "a calculated one from the Alexandria database"}, "values": {"refractive_index_at_long_wavelengths": 1.97, "electronic_permittivity": 3.87, "refractive_index_at_589_nm": 2.47, "refractive_index_at_589_nm_by_polarisation": {"along c": 2.17, "along b": 2.25, "perpendicular to the bc plane": 2.94}, "birefringence_at_long_wavelengths": 0.225, "birefringence_at_589_nm": 0.768, "abbe_number": null, "onset_of_direct_absorption_at_1_per_μm_eV": 1.76, "onset_above_band_gap_eV": 0.11, "onset_of_direct_absorption_at_10_per_μm_eV": 2.27, "direct_absorption_at_589_nm_per_μm": 6.2, "efficiency_of_an_ideal_solar_cell_0.5_μm_thick_by_direct_absorption_percent": 24.6}, "ground_state": {"method": "r²SCAN+U", "program": "dft", "energy_above_hull_meV_per_atom": 54, "magnetic_order": "ferrimagnetic"}, "notes_on_the_results": {"notes": ["Every transition is moved up by 1.55 eV, which makes the least direct gap 1.74 eV, as in HSE06. The band gap in HSE06 is 1.65 eV, and without phonons nothing is absorbed between the two.", "The transition across r²SCAN+U's least direct gap, at a point near k = (0.67, 0, −0.01), is forbidden or nearly so: its Kane energy 2|p|²/m is under 0.01 eV. No transition at that point up to 3.0 eV higher has a mean Kane energy of 1 eV.", "Some polarisation reaches 1 per μm at 1.75 eV, and at 2.06 eV all of them do, a spread of 0.30 eV. The first polarisation lies along b and the last perpendicular to the bc plane, 90° apart.", "Up to 9 eV, the mean ε₂, smoothed by 0.1 eV, has 5 peaks, of which the lowest in energy and the most prominent are 5.0 at 2.4 eV, 7.0 at 2.8 eV, 1.9 at 5.8 eV and 2.0 at 8.3 eV.", "Light of 589 nm lies above the direct gap, so the index there is the real part of a complex one, which we haven't tested and which can change fast with the wavelength. The mean index doesn't rise from 656 nm to 486, where it is 2.42 and 1.85, so it has no Abbe number.", "Sunlight (AM1.5G) offers 24.0 mA/cm² above the band gap of 1.65 eV, of which a film 500 nm thick on a mirror, with no reflection at its front, absorbs 19.8 by direct transitions. With only the radiative loss of a perfect absorber with that gap, a film's efficiency would be 24.6%. That is as uncertain as the absorption near the edge.", "The shift exceeds the gap that it corrects, so the strength of the absorption near the edge is uncertain. Where that absorption is strong, the index is uncertain too, even at long wavelengths. In a magnet one shift for all transitions is crude, and those within an ion's own shell, which colour many such crystals, are missing.", "The remaining notes are on the crystal's structure and ground state.", "The crystal has moments on Tc, which has no U, and in our tests on such compounds so narrow a gap in r²SCAN+U was typically a seventh of HSE06's."]}, "run_times": {"this_property": ["HSE06 single point with band energies (8 atoms, 4×4×4 k-mesh, bands at 3 k-points, spin-polarised): 18 s on 16 vCPUs (AMD EPYC).", "r²SCAN+U single point with independent-particle optics (8 atoms, 384 k-points, 70 bands, k·p interpolation between the k-points, spin-polarised): 33 s on 16 vCPUs (AMD EPYC).", "r²SCAN+U single point with independent-particle optics (8 atoms, 384 k-points, 1 k-point for the optics, 20 empty bands, spin-polarised): 19 s on 16 vCPUs (AMD EPYC).", "Together these used 19 vCPU-minutes."]}}